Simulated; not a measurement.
{"formula": "As2O5", "space_group": "P4_12_12", "property": "point defect", "of": {"defect": "As vacancy", "site": ["As", "4a", 0.0978, 0.0978, 0]}, "method": {"name": "HSE06 supercell at one k-point, with the atoms held where r²SCAN left them after a search in PBEsol, and corrected for its size", "program": "VASP 6.6.1, with our DFT code for the band gap and the permittivities, and pydefect 0.10.1 for the correction"}, "notes": ["The remaining notes are on the crystal's structure and ground state.", "A measured crystal that otherwise matches it is reported with a distortion to a lower symmetry, which the calculated one lacks.", "The gap in r²SCAN is typically 20 to 30% too narrow, by our tests."], "caution": "Some of these results are doubtful; see the notes after them.", "values": {"host_band_gap_eV": 3.69, "stable_charges": [3, 1, 0, -1, -3, -5], "transition_levels": [{"charges": "+3/+1", "above_valence_band_eV": 1.03, "below_conduction_band_eV": 2.65}, {"charges": "+1/0", "above_valence_band_eV": 1.95, "below_conduction_band_eV": 1.74}, {"charges": "0/-1", "above_valence_band_eV": 2.3, "below_conduction_band_eV": 1.39}, {"charges": "-1/-3", "above_valence_band_eV": 2.97, "below_conduction_band_eV": 0.72}, {"charges": "-3/-5", "above_valence_band_eV": null, "below_conduction_band_eV": null}]}, "structure": {"cell": {"a": 8.609, "c": 4.634}, "sites": [["As", "4a", 0.0978, 0.0978, 0], ["As", "4a", 0.7159, 0.7159, 0], ["O", "4a", 0.4444, 0.4444, 0], ["O", "8b", 0.0244, 0.7552, 0.6742], ["O", "8b", 0.1554, 0.264, 0.7692]], "relaxed_in": "r²SCAN", "starting_structure": "a measured one from the Crystallography Open Database"}, "ground_state": {"method": "r²SCAN", "program": "our DFT code", "energy_above_hull_meV_per_atom": 0, "magnetic_order": "none"}, "notes_on_the_results": {"notes": ["Charges from +3 to −5 were calculated, in a supercell of 84 atoms whose images lie 9.8 Å apart. There, at one mean-value k-point, away from Γ, VASP relaxed 74 defect structures with PBEsol, and then, with r²SCAN, the best at each charge that the defect held. A relaxation stops, often at its first step in the second functional, once it is predicted to gain under 4 meV more in the first or 8 meV in the second, and that gain is counted. One that runs out of steps may have up to 50 meV left. The size correction (after Kumagai and Oba) uses a static permittivity of 8.1 to 10.7 by axis. Of two sites it is on the one that is lowest at a charge of −5, by 0.90 eV in PBEsol. Its other charges were started only there, and on another site its levels may differ.", "VASP then ran HSE06 on ten of the defect's structures and on the perfect cell, with the atoms held. Those are the states that were stable in r²SCAN or might become so, and the hybrid hasn't tested any other charge. The valence-band top is the perfect cell's highest level, moved by r²SCAN's step from its k-point to the true top, and the gap of 3.7 eV is HSE06's by our DFT code.", "A hybrid can put a charge's structures and spins in another order than r²SCAN does, and tends to favour bonds between anions. So any other one that r²SCAN had relaxed was to be repeated too, if by r²SCAN's differences of energy it would come within 0.2 eV of being stable in HSE06, or within 0.8 eV where it has more such bonds than r²SCAN's choice. That added two runs, at a charge of −2 and −3, but none of them changes the stable states.", "As the Fermi level rises through the gap, the defect's charge goes from +3 to +1, then 0, then −1, then −3, then −5. (+3/+1) lies 1.03 eV above the valence-band top and 2.65 eV below the conduction-band bottom. It takes more than one electron at once (negative U), and there the charge +2 lies 0.22 eV higher. (+1/0) lies 1.95 eV above the valence-band top and 1.74 eV below the conduction-band bottom. (0/−1) lies 2.30 eV above the valence-band top and 1.39 eV below the conduction-band bottom. (−1/−3) lies 2.97 eV above the valence-band top and 0.72 eV below the conduction-band bottom. It takes more than one electron at once (negative U), and there the charge −2 lies 0.54 eV higher.", "At a charge of −5, its 6 nearest O (at first 1.79 to 1.85 Å away) move by 0.1 to 0.7 Å outwards. At a charge of −3, its 6 nearest O (at first 1.79 to 1.85 Å away) move by up to 0.7 Å outwards and 0.2 Å inwards, and two O have formed a bond of 1.42 Å. At a charge of −1, its 6 nearest O (at first 1.79 to 1.85 Å away) move by up to 0.1 Å outwards and 0.2 Å inwards, and 4 atoms have between them formed 2 O–O bonds of 1.43 Å. At a charge of 0, with one unpaired electron and 96% of the atoms' spin on two O, its 6 nearest O (at first 1.79 to 1.85 Å away) move about 0.1 Å inwards, and 4 atoms have between them formed 2 O–O bonds of 1.43 Å. At a charge of +1, its 6 nearest O (at first 1.79 to 1.85 Å away) move about 0.1 Å inwards, and 6 atoms have between them formed 3 O–O bonds of 1.44 Å.", "At a charge of +3, HSE06 leaves a force of 1.0 eV/Å, net of any in the perfect cell, on an atom, so that state might gain up to some tenths of an eV by relaxing.", "At a charge of −3 or above, the vacancy's holes can bond the anions around it in many ways. So further starting structures brought those anions together, or moved one towards the empty site. The most promising new structures, if any, were also relaxed in r²SCAN, and count where it finds them clearly lower. A still lower one isn't ruled out. That near the conduction-band bottom, and at so high a charge, (−3/−5) may not lie in the gap at all, given the error of the correction for the cell's size. At a charge of −5 the correction for the cell's size is 5.2 eV. It takes the charge as a point, and hasn't been tested here at so high a charge, so what rests on that state is less sure than usual.", "HSE06 often makes so wide a gap too narrow, by a few tenths of an eV or, in the widest, by over 2 eV, so levels may lie further from one edge or both than is given, and one just inside the true gap may be missed.", "At one or more charges, the potentials at the distant atoms, on which the correction for the supercell's size is aligned, disagree among themselves. So that correction is unusually uncertain there, and the values that it's likeliest to spoil aren't given."], "on_the_method": {"known_error": "This sort of defect wasn't checked systematically, but donors' levels deeper than 0.1 eV were 0.3 eV from measured ones on average, and anion vacancies' 0.5 eV."}}, "run_times": {"this_property": ["Our DFT code, r²SCAN single point (28 atoms, 24 k-points): 13 s on 4 vCPUs (AMD EPYC).", "Our DFT code, HSE06 single point (28 atoms, 45 k-points): 75 s on 16 vCPUs (AMD EPYC).", "Our DFT code, r²SCAN single point with band energies (28 atoms, 64 k-points, bands at 4 k-points): 26 s on 4 vCPUs (AMD EPYC).", "Our DFT code, r²SCAN DFPT Γ-point phonons, permittivity and Born charges with their ground state (28 atoms, 54 k-points, further k-points of its own for the field's response): 1.9 min on 16 vCPUs (AMD EPYC).", "pydefect, finite-size charge corrections, 104 runs: 2 to 4 s each on 4 vCPUs, summing to 4.3 min.", "Its runs, timed or not, include those on the perfect crystal, and the semilocal search for the defect's structures."]}}